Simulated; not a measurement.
{"formula": "TbRu2Si2", "space_group": "I4/mmm", "property": "orbital make-up of the electronic states", "method": {"name": "r²SCAN, with Löwdin's projections of the states", "program": "our DFT code", "known_error": "In our tests on 61 crystals, our DFT code and VASP agreed within 0.05 eV on a centre and 1 point on a share nine times in ten, but another choice of orbitals often changes a share by 10 to 60% of itself, and typically moves a centre by 0.1 eV, or by 0.3 for an early metal's d and 0.7 for a metal's p."}, "notes": ["Our DFT code projects the states on free atoms' orbitals, made orthogonal by Löwdin's method, and our own script averages over energy, so counts and shares are approximate.", "A shell's centre is the mean energy of the middle 80% of its filled states, over all its element's atoms, and its marks are the means around their 10% and 90% points. Its count includes its share of the bonds, so a formally empty shell has one too.", "Energies are from the Fermi level, and states are counted down to −12 eV, or −17 for Tb 5d and Si 3p. A shell may have gaps between its marks, so its centre is a mean and needn't be a level. Weight in a distant band can pull a mark far out, and the centre too.", "Densities of states are of both spins, and are converged to about 5%, except beside narrow peaks and in dips. Those at the Fermi level are averaged over about 0.1 eV, so beside a steep edge they take in its tail.", "The rest of the states lies in shells that aren't named, such as most elements' outer s, or in no orbital, as between the atoms. Most metals' empty p shells aren't projected on, so their neighbours' counts and shares take in part of that weight.", "The d shell of Tb is wide enough to take in part of the neighbours' states, so its weight in the filled states and at the Fermi level can be too high.", "The remaining notes are on the crystal's structure and ground state.", "Tb is calculated as trivalent, with its 4f electrons held in the core, so their moment and levels are left out. Its PAW file is pslibrary's, regenerated with an added f projector that was set by agreement with VASP."], "structure": {"cell": {"a": 4.167, "c": 9.544}, "sites": [["Tb", "2a", 0, 0, 0], ["Ru", "4d", 0, 0.5, 0.25], ["Si", "4e", 0, 0, 0.367]], "relaxed_in": "r²SCAN", "starting_structure": "a measured one from the Crystallography Open Database"}, "values": {"filled_shells": {"Tb 5d": {"electrons_per_atom": 2.0, "centre_eV": -2.78, "lower_mark_eV": -7.5, "upper_mark_eV": -0.3}, "Ru 4d": {"electrons_per_atom": 7.5, "centre_eV": -2.48, "lower_mark_eV": -5.0, "upper_mark_eV": -0.8}, "Si 3p": {"electrons_per_atom": 2.7, "centre_eV": -3.54, "lower_mark_eV": -5.9, "upper_mark_eV": -1.2}}, "states_at_the_fermi_level_per_eV_per_atom": 0.42, "mean_states_per_eV_per_atom_in_ranges_from_the_fermi_level": {"−1.5 to 0 eV": 0.79, "−0.3 to 0 eV": 0.54, "0 to 0.3 eV": 0.39, "0 to 1.5 eV": 0.33}, "shares_at_the_fermi_level_percent": {"Ru 4d": 46, "Tb 5d": 26, "Si 3p": 17, "the rest": 12}, "states_at_the_fermi_level_per_eV_per_atom_of_its_element": {"Tb 5d": 0.53, "Ru 4d": 0.48, "Si 3p": 0.17}}, "ground_state": {"method": "r²SCAN", "program": "our DFT code", "energy_above_hull_meV_per_atom": 0, "magnetic_order_without_4f_moments": "none"}, "notes_on_the_results": {"notes": ["Within 1.5 eV of the Fermi level the density of states, per eV and atom and averaged over about 0.1 eV, is highest (1.18) at the lower end of that range. Within 1.5 eV of the Fermi level it is lowest (0.27) at +1.40 eV."]}, "run_times": {"this_property": ["Our DFT code, r²SCAN single point with density of states (5 atoms, 9×9×9 k-mesh, 17×17×17 k-mesh for the density of states): 24 s on 4 vCPUs (AMD EPYC)."]}}